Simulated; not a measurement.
{"formula": "Ac6ReO12", "space_group": "R-3", "property": "magnetic ordering temperature, exchange couplings and magnons", "method": {"name": "r²SCAN fit to collinear orders' energies, with a classical Monte Carlo", "program": "The DFT code and UppASD 6.0.2", "known_error": "On insulators in our tests, it came within a quarter of the measured ordering temperature for 8 of 17, and was mostly too high."}, "notes": ["These values belong to the calculated collinear order, which may well not be the real one, and another order would have others.", "The couplings are from the energies of collinear orders, with the relaxed crystal held. 6 runs were made, in cells of up to 38 atoms. The k-meshes have 32 points.", "The Curie–Weiss temperature is much rougher than an ordering temperature, and can have the wrong sign where couplings compete.", "With the same couplings, quantum spins S would have mean-field and Curie–Weiss temperatures (S + 1)/S times as large as these classical ones.", "The values leave out spin–orbit coupling.", "The remaining notes are on the crystal's structure and ground state.", "The magnetic orders were compared without spin–orbit coupling, which is strong on Re, and can change which is lowest.", "r²SCAN can choose the wrong magnetic order, or give one to a crystal that really has none."], "caution": "Some of these results are doubtful; see the notes after them.", "values": {"curie_temperature_K": null}, "structure": {"cell": {"a": 10.646, "c": 10.222}, "sites": [["Ac", "18f", 0.0496, 0.2555, 0.6514], ["Re", "3a", 0, 0, 0], ["O", "18f", 0.0394, 0.171, 0.8979], ["O", "18f", 0.0404, 0.2289, 0.4062]], "relaxed_in": "r²SCAN", "starting_structure": "a calculated one from the Alexandria database"}, "ground_state": {"method": "r²SCAN", "program": "dft", "energy_above_hull_meV_per_atom": 41, "magnetic_order": "ferromagnetic", "kind_of_order_is_decided_in_this_method": false}, "notes_on_the_results": {"notes": ["The fit is too poor for any of the figures below to be given as a value. Such a misfit comes from couplings of more than two spins, from orbitals that are filled differently in different orders, or from longer couplings than could be fitted.", "They are fitted to E = −Σ J e·e over pairs of unit vectors, so a positive J favours parallel spins. There are 2 couplings, out to 9.2 Å, which take in those of longer bonds. The fit misses the energies by 0.02 meV per spin, where those energies span 0.40 meV per spin. The spins are Re 1.0 μB, by the orders' net moments.", "The chief couplings in meV, each with the first atom's number of such neighbours: Re–Re +0.06 (6 at 7.03 Å), −0.02 (6 at 9.18 Å).", "All of one atom's couplings add up to: Re +0.28 meV.", "Cooled in UppASD, the model ends in a spiral with a period of about 44 Å, under 0.01 meV per spin below this order. That gain is only 0.6% of the cooled state's energy. In that state the Re–Re pairs at 7.03 Å that are parallel in this order have a mean cosine of +0.89, and the Re–Re pairs at 9.18 Å that are parallel in this order have a mean cosine of +0.57. That is so near to this order that it counts as the same.", "In a classical Monte Carlo (UppASD) it orders at 0.59 K, against 1.1 K in mean field. The Curie–Weiss temperature is +1.1 K for these classical spins.", "Since this order isn't stable in the model, it has no magnons.", "The remaining notes are on the crystal's structure and ground state.", "The magnetic order is undecided, since the lowest states are too close to rank with confidence. The spins lie 7.0 Å or more apart and hardly couple, so they would be paramagnetic at all but the lowest temperatures.", "The gap depends on the order: in r²SCAN and on the same k-points, another state, with opposed spins and no net moment, has a gap that is 0.06 eV wider.", "Without a U, the gap in r²SCAN of a compound with moments on an open d shell can be several times too narrow."]}, "run_times": {"this_property": ["r²SCAN single point, 6 runs (38 atoms, 32 k-points, spin-polarised): 46 s to 3.2 min each on 16 vCPUs, summing to 12 min.", "UppASD, classical Heisenberg Monte Carlo temperature scan with the model's ground state (1 spin and 6 couplings per cell, supercells of some thousands of spins): 11 s on 16 vCPUs (Intel Xeon).", "Together these used 3.2 vCPU-hours."]}}